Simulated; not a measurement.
{"formula": "Na4Ga3Si3O12Cl", "space_group": "P-43n", "property": "refractive index and optical absorption", "method": {"name": "r²SCAN by independent particles, moved to HSE06's gap, without excitons, local fields, phonons or spin–orbit coupling", "program": "dft", "known_error": "In our tests on 54 crystals with direct gaps over 1.2 eV, it missed the refractive index measured below the gap by 3% on average, while Abbe numbers were about a quarter too high, and absorption near the edge was often only half the measured."}, "notes": ["The onsets share the error of HSE06's gap. In our tests on 19 crystals other than halides to which it gave over 6 eV, HSE06 missed the measured gap, mostly an edge of absorption, by 0.65 eV on average, and was usually too narrow.", "The remaining notes are on the crystal's structure and ground state.", "The gap in r²SCAN is typically 20 to 30% too narrow, by our tests."], "structure": {"cell": {"a": 8.942}, "sites": [["Na", "8e", 0.1731, 0.1731, 0.1731], ["Ga", "6c", 0.25, 0.5, 0], ["Si", "6d", 0.25, 0, 0.5], ["O", "24i", 0.0738, 0.3663, 0.6507], ["Cl", "2a", 0, 0, 0]], "relaxed_in": "r²SCAN", "starting_structure": "a calculated one from the Materials Project"}, "values": {"refractive_index_at_long_wavelengths": 1.52, "electronic_permittivity": 2.3, "refractive_index_at_589_nm": 1.53, "abbe_number": 61, "onset_of_direct_absorption_at_1_per_μm_eV": 6.54, "onset_above_band_gap_eV": 0.52, "onset_of_direct_absorption_at_10_per_μm_eV": 7.12, "direct_absorption_at_589_nm_per_μm": 0, "efficiency_of_an_ideal_solar_cell_0.5_μm_thick_by_direct_absorption_percent": 0.0}, "ground_state": {"method": "r²SCAN", "program": "dft", "energy_above_hull_meV_per_atom": 0, "magnetic_order": "none"}, "notes_on_the_results": {"notes": ["Every transition is moved up by 1.15 eV, which makes the least direct gap 6.02 eV, as in HSE06. That is also its band gap.", "The transition across r²SCAN's least direct gap, at Γ, is forbidden or nearly so: its Kane energy 2|p|²/m is under 0.01 eV. The first transition at that point whose mean Kane energy is 1 eV or more lies 0.51 eV higher.", "Direct absorption that is under 1 per μm, but can still matter in a thick piece, begins at the least direct gap of 6.02 eV.", "Up to 13 eV, the mean ε₂, smoothed by 0.1 eV, has peaks of 1.6 at 9.2 eV and 2.1 at 12.0 eV."]}, "run_times": {"this_property": ["HSE06 single point with band energies (46 atoms, 3×3×3 k-mesh, bands at 3 k-points): 31 s on 32 vCPUs (AMD EPYC).", "r²SCAN single point with independent-particle optics (46 atoms, 32 k-points, 313 bands, k·p interpolation between the k-points): 2.8 min on 4 vCPUs (AMD EPYC).", "r²SCAN single point with independent-particle optics (46 atoms, 32 k-points, 1 k-point for the optics, 91 empty bands): 73 s on 4 vCPUs (AMD EPYC).", "Together these used 32 vCPU-minutes."]}}